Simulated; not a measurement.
{"formula": "LaYGa", "space_group": "Pnma", "property": "relaxed structure and formation energy", "method": {"name": "r²SCAN", "program": "dft", "known_error": "On alloys and other crystals with few anions or none in our tests, it missed measured formation enthalpies by 0.05 eV per atom and volumes by 1.5% on average. Its competing phases and elements may have used any of our builds. Put on one zero, their energies agreed within 0.13 meV per atom in nine of ten, but about one magnetic run in fifty ended in another state."}, "notes": ["A learned potential took the relaxation's first steps, and DFT finished it. No distortion of lower symmetry was looked for, except any that an order of spins or orbitals brings, so the crystal may be unstable against one.", "The hull is built from a list of measured and predicted phases of these elements, in the same method. Most of those were relaxed by a learned potential and then loosely by DFT, which in a few left the potential's cell as it was.", "In our tests the cohesive energies of 22 transition metals missed by 0.4 eV per atom on average, and a compound carries its elements' errors in proportion.", "The states at the Fermi level are averaged over about 0.1 eV.", "The formation energy is relative to double hcp La, hcp Y (ferromagnetic in r²SCAN, unlike the real metal; the moments lower that metal by about 40 meV per Y atom) and α-Ga.", "Our list of phases has no other structure of this formula, so none was compared.", "r²SCAN can give a metal moments that are too large, or that the real one lacks, and can choose the wrong order."], "values": {"formation_energy_eV_per_atom": -0.53, "energy_above_hull_meV_per_atom": 2, "cohesive_energy_eV_per_atom": 4.16, "band_gap_eV": 0.0, "states_at_fermi_level_per_eV_per_atom": 0.37, "unenhanced_sommerfeld_coefficient_mJ_per_K2_per_mol_of_atoms": 0.87, "density_g_per_cm3": 5.66, "volume_Å3_per_atom": 29.12, "magnetic_order": "ferromagnetic", "kind_of_order_is_decided_in_this_method": true, "net_moment_μB_per_formula_unit": 0.98, "dimensions_of_bonding": 3, "is_polar": false, "nearest_neighbours_Å": {"Y–Ga": 2.97, "La–Ga": 3.24}, "neighbours": {"La": "5 Ga (1 at 3.24, 2 at 3.49 and 2 at 3.51 Å), 6 Y at 3.59 to 3.79 Å and 2 La at 3.78 Å", "Y": "4 Ga (1 at 2.97, 2 at 2.98 and 1 at 3.03 Å), 6 La at 3.59 to 3.79 Å and 2 Y at 3.64 Å [distorted cuboctahedron]", "Ga": "4 Y (1 at 2.97, 2 at 2.98 and 1 at 3.03 Å) and 5 La (1 at 3.24, 2 at 3.49 and 2 at 3.51 Å)"}, "lowest_mixture_of_other_formulas": [{"formula": "Y3Ga2", "space_group": "I4/mcm", "share_of_atoms": 0.556, "formation_energy_eV_per_atom": -0.653, "structure_is_from": "the Materials Project"}, {"formula": "La3Ga", "space_group": "P2_1/c", "share_of_atoms": 0.444, "formation_energy_eV_per_atom": -0.38, "structure_is_from": "our own calculations"}], "energy_above_that_mixture_meV_per_atom": 2}, "structure": {"cell": {"a": 8.292, "b": 4.788, "c": 8.801}, "sites": [["La", "4c", 0.0239, 0.25, 0.1649], ["Y", "4c", 0.1442, 0.25, 0.5755], ["Ga", "4c", 0.2806, 0.25, 0.887]], "relaxed_in": "r²SCAN", "before_relaxation": {"source": "a guess, made by putting other elements into another crystal's structure, and relaxing or resizing it with learned potentials", "space_group": "Pnma", "cell": {"a": 8.296, "b": 4.841, "c": 8.586}, "sites": [["La", "4c", 0.0243, 0.25, 0.1651], ["Y", "4c", 0.146, 0.25, 0.5819], ["Ga", "4c", 0.2833, 0.25, 0.895]]}}, "notes_on_the_results": {"notes": ["The relaxed crystal is itself among the listed phases, one built by analogy with a form of CaYGa."]}, "run_times": {"relaxation_and_ground_state": ["The learned potential PET-MAD, first guess at the structure, which DFT may not use (12 atoms): 13 s on 4 vCPUs (AMD EPYC).", "r²SCAN single point, 2 runs (12 atoms): 17 s (128 k-points, light settings) and 26 s (24 k-points, spin-polarised) on 4 vCPUs.", "r²SCAN single point, 18 runs (spin-polarised): from 16 s (12 atoms, 128 k-points, light settings) to 56 s (24 atoms, 64 k-points, light settings) on 16 vCPUs (AMD EPYC), summing to 10 min.", "r²SCAN relaxation, 2 runs (12 atoms, spin-polarised, 6 steps): 36 s (128 k-points) and 41 s (108 k-points) on 16 vCPUs (AMD EPYC).", "r²SCAN single point with band energies (12 atoms, 270 k-points, bands at 137 k-points, spin-polarised): 52 s on 16 vCPUs (AMD EPYC).", "Together these used 3.3 vCPU-hours."]}}